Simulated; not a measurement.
{"formula": "Y5CuAl4", "space_group": "P4/mmm", "property": "plasma frequency and Fermi velocity", "method": {"name": "r²SCAN", "program": "The DFT code and BoltzTraP2 26.3.1", "known_error": "In our tests on 28 metals, its plasma frequencies missed the measured ones by 13% in the median and were mostly too high, most of all in the magnets Fe and FeSn, at 1.7 and 2.6 times the measured."}, "notes": ["BoltzTraP2 interpolated the bands from 1444 irreducible k-points. The sums over the Fermi surface are at 300 K, without spin–orbit coupling. The plasma frequency is Drude's, unscreened. All electrons are taken to have one mean free path λ, which isn't calculated. Correlations that make electrons heavier are left out."], "values": {"plasma_frequency_eV": 2.95, "rms_fermi_velocity_1e5_m_per_s": 3.33, "resistivity_times_mean_free_path_1e-16_ohm_m2": 23.7, "lowest_plasma_frequency_eV": 2.23, "highest_plasma_frequency_eV": 3.25, "resistivity_times_mean_free_path_along_best_axis_1e-16_ohm_m2": 19.3, "resistivity_times_mean_free_path_along_worst_axis_1e-16_ohm_m2": 42.9}, "structure": {"cell": {"a": 3.552, "c": 18.19}, "sites": [["Y", "1a", 0, 0, 0], ["Y", "2g", 0, 0, 0.2028], ["Y", "2g", 0, 0, 0.407], ["Cu", "1d", 0.5, 0.5, 0.5], ["Al", "2h", 0.5, 0.5, 0.101], ["Al", "2h", 0.5, 0.5, 0.3047]], "relaxed_in": "r²SCAN", "starting_structure": "a calculated one from the Alexandria database"}, "ground_state": {"method": "r²SCAN", "program": "dft", "energy_above_hull_meV_per_atom": 53, "magnetic_order": "none"}, "notes_on_the_results": {"notes": ["The plasma frequency is 3.25 eV in the ab plane and 2.23 along c, with a root mean square of 2.95. On their own k-mesh, these sums have 0.69 states per eV and atom at the Fermi level.", "The resistivity times λ is 19.3 × 10⁻¹⁶ Ω m² in the ab plane and 42.9 along c, with a harmonic mean of 23.7."]}, "run_times": {"this_property": ["r²SCAN single point with band energies (10 atoms, 256 k-points, bands at 45 k-points): 17 s on 4 vCPUs (AMD EPYC).", "r²SCAN single point with band energies, 8 runs (10 atoms, 256 k-points): from 8 s (bands at 108 k-points) to 30 s (bands at 1,444 k-points) on 16 vCPUs (AMD EPYC), summing to 1.9 min.", "BoltzTraP2, band interpolation and Boltzmann transport, 5 runs (10 atoms, 9 bands): from 4 s (255 irreducible k-points) to 19 s (1,444 irreducible k-points) on 4 vCPUs (AMD EPYC), summing to 42 s.", "Together these used 35 vCPU-minutes."]}}